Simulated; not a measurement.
{"formula": "Rb2Pb2PaS6", "space_group": "C2/m", "property": "orbital make-up of the electronic states", "method": {"name": "r²SCAN+rVV10, with Löwdin's projections of the states", "program": "our DFT code", "known_error": "In our tests on 61 crystals, our DFT code and VASP agreed within 0.05 eV on a centre and 1 point on a share nine times in ten, but another choice of orbitals often changes a share by 10 to 60% of itself, and typically moves a centre by 0.1 eV, or by 0.3 for an early metal's d and 0.7 for a metal's p."}, "notes": ["Our DFT code projects the states on free atoms' orbitals, made orthogonal by Löwdin's method, and our own script averages over energy, so counts and shares are approximate.", "A shell's centre is the mean energy of the middle 80% of its filled states, over all its element's atoms, and its marks are the means around their 10% and 90% points. Its count includes its share of the bonds, so a formally empty shell has one too.", "Energies are from the Fermi level, and states are counted down to −12 eV, or −17 for Rb 4p, Pb 6s, Pb 6p, Pa 6d and S 3p. A shell may have gaps between its marks, so its centre is a mean and needn't be a level. Weight in a distant band can pull a mark far out, and the centre too.", "In reality the 5f states of Pa are much changed by spin–orbit coupling and by correlation, which are left out, so their figures are only a rough guide.", "Densities of states are of both spins, and are converged to about 5%, except beside narrow peaks and in dips. Those at the Fermi level are averaged over about 0.1 eV, so beside a steep edge they take in its tail.", "The empty d shell of Rb isn't projected on, though those of Ca, Sr and Ba are. So the other atoms' figures take in part of that weight, and can read up to about a fifth higher than they would beside one of those three.", "The rest of the states lies in shells that aren't named, such as most elements' outer s, or in no orbital, as between the atoms. Most metals' empty p shells aren't projected on, so their neighbours' counts and shares take in part of that weight.", "The d shell of Pa is wide enough to take in part of the neighbours' states, so its weight in the filled states and at the Fermi level can be too high.", "These states are calculated without spin–orbit coupling, which would split Pb 6p and Rb 4p.", "The remaining notes are on the crystal's structure and ground state.", "Few compounds of Pa have been made, so a missing competing phase is likelier than usual."], "structure": {"cell": {"a": 7.173, "b": 12.143, "c": 8.131, "beta": 107.76}, "sites": [["Rb", "4g", 0, 0.1766, 0], ["Pb", "4h", 0, 0.3333, 0.5], ["Pa", "2c", 0, 0, 0.5], ["S", "4i", 0.2345, 0, 0.3035], ["S", "8j", 0.223, 0.155, 0.6964]], "relaxed_in": "r²SCAN+rVV10", "starting_structure": "a calculated one from the Alexandria database"}, "values": {"filled_shells": {"Rb 4p": {"electrons_per_atom": 6.0, "centre_eV": -10.44, "lower_mark_eV": -10.9, "upper_mark_eV": -10.3}, "Pb 6s": {"electrons_per_atom": 1.8, "centre_eV": -6.49, "lower_mark_eV": -9.7, "upper_mark_eV": -0.5}, "Pb 6p": {"electrons_per_atom": 1.6, "centre_eV": null, "lower_mark_eV": null, "upper_mark_eV": -1.7}, "Pa 6d": {"electrons_per_atom": 2.8, "centre_eV": null, "lower_mark_eV": null, "upper_mark_eV": -0.8}, "Pa 5f": {"electrons_per_atom": 1.6, "centre_eV": -1.3, "lower_mark_eV": -3.7, "upper_mark_eV": -0.5}, "S 3p": {"electrons_per_atom": 4.6, "centre_eV": -1.82, "lower_mark_eV": -3.5, "upper_mark_eV": -0.8}}, "states_at_the_fermi_level_per_eV_per_atom": 0.48, "mean_states_per_eV_per_atom_in_ranges_from_the_fermi_level": {"−1.5 to 0 eV": 0.94, "−0.3 to 0 eV": 0.36, "0 to 0.3 eV": 0.3, "0 to 1.5 eV": 0.06}, "shares_at_the_fermi_level_percent": {"S 3p": 61, "Pb 6s": 20, "Pa 5f": 12, "Pa 6d": 4, "Pb 6p": 1, "the rest": 2}, "states_at_the_fermi_level_per_eV_per_atom_of_its_element": {"Pb 6s": 0.54, "Pb 6p": 0.026, "Pa 6d": 0.21, "Pa 5f": 0.63, "S 3p": 0.54}}, "ground_state": {"method": "r²SCAN+rVV10", "program": "our DFT code", "energy_above_hull_meV_per_atom": 74, "magnetic_order": "none"}, "notes_on_the_results": {"notes": ["Part of Pb 6p lies far down, among the s bands, which pull its lower mark down to −11.8 eV, and can pull its centre too, which comes out at −4.01 eV, so neither is given as a value.", "Part of Pa 6d lies far down, among the s bands, which pull its lower mark down to −12.0 eV, and can pull its centre too, which comes out at −4.34 eV, so neither is given as a value.", "Within 1.5 eV of the Fermi level the density of states, per eV and atom and averaged over about 0.1 eV, is highest (2.14) at −1.10 eV. It stays above half of that from −1.43 to −0.83 eV. Within 1.5 eV of the Fermi level it is lowest (0.000) at +1.00 eV.", "The remaining notes are on the crystal's structure and ground state.", "The ground state's Fermi level lies about 0.3 eV below a gap of about 1.5 eV, with 1 hole between them for every 11 atoms."]}, "run_times": {"this_property": ["Our DFT code, r²SCAN+rVV10 single point with density of states (11 atoms, 180 k-points, 1,089-point k-mesh for the density of states): 69 s on 16 vCPUs (Intel Xeon)."]}}